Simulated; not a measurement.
{"subject": "Segregation of W in place of Ru to the Σ9 (221)[1-10] symmetric tilt boundary of RuAl (CsCl type)", "series": ["Guests in place of Ru at the Σ9 (221)[1-10] symmetric tilt boundary of RuAl (CsCl type), in which the guest changes", "W in place of Ru at the grain boundaries of RuAl (CsCl type), in which the boundary changes"], "method": "Plane-wave PAW r²SCAN, at a cutoff of 450 eV, with no spin–orbit coupling, zero-point energy or entropy. The periodic cell has 144 sites and one guest for every 0.80 nm² of the boundary, 8.9 Å from its images. Its size is fixed, and its second boundary, whose atoms are held, is 12.2 Å away. The learned potential PET-MAD proposed forms at the boundary from 36 starts. r²SCAN relaxed 4 of those forms, mostly the likeliest to be lowest. The perfect crystal, in a cell of 128 sites, was searched likewise. Throughout, the perfect crystal included, the guest replaces one Ru atom. It may prefer another sort of site, which isn't compared here. A guest beside a vacancy wasn't tried, and a large one may lie lower there. Relaxations ran to 0.015 eV/Å, looser than the program's default, on 5 k-points with a Gaussian smearing of 0.25 eV. Each energy is a single point on 30 k-points, at a smearing of 0.15 eV, with a search for lower electronic states, extrapolated to no smearing. In those the program solves a few k-points and interpolates to the rest, which isn't its default, and the search's trials take a coarser mesh. The other cells' meshes are about as dense. The other methods are such single points on r²SCAN's lowest structures, scaled to their own volume of RuAl: PBEsol (360 eV, lengths × 0.9975) and RPBE (360 eV, lengths × 1.0131). Neighbours are an element's atoms up to 1.25 times as far as its nearest. A segregation energy is a form's energy less that of the guest's lowest form in the perfect crystal, so a negative one means that the boundary binds it. Whether the guest would dissolve or precipitate isn't tested.", "known_errors": "In our tests on 6 cases in conducting compounds, twice the area moved the lowest segregation energy by 0.03 eV on average (3% of the mean size, and at most 0.05 eV), and the change in the work of separation by 0.02 eV on average (2% of the mean size, and at most 0.03 eV). Harder searches on other potentials found a form over 0.05 eV lower, in the bulk or at the boundary, in 1 of 20 random cases, and on the faces in 1 of 20. The wider cells were of NiAl, RuAl and TiN, the searches were in those, ZrN and TaN, and neither had a silicide or an antisite.", "lab_check": "Too few measurements could be compared to pass or fail our segregation energies in conducting compounds. Against the only one, a loosely measured free energy in NiAl, r²SCAN bound the guest too strongly, by 438% of the measured size.", "clean_boundary": {"method": "r²SCAN", "crystal": "CsCl type", "sigma": 9, "disorientation_deg": 38.94, "energy_J_m2": 1.582, "excess_volume_A": 0.28, "work_of_separation_J_m2": 3.98, "roomiest_hole_radius_A": 2.03, "roomiest_hole_radius_in_the_bulk_A": 1.67, "repeat_in_coincidence_cells": 1, "found_by": "A search of 1,009 trials on interatomic potentials, ranked by the learned PET-MAD, varied the grains' slide, the boundary's number of atoms and its repeat, at the crystal's composition. r²SCAN relaxed the lowest candidates, and this is the lowest of those that ended soundly, or the simplest that ties with it. Another form lies within 3% of its energy."}, "in_the_perfect_crystal": [{"form": "in place of Ru", "r²SCAN": {"site_without_the_guest": {"neighbours": "8 Al at a mean 2.58 Å and 6 Ru at a mean 2.98 Å", "Voronoi_volume_A3": 13.3}, "guest_to_neighbours_A": {"Ru": [2.63, 2.66, 2.75, 2.95, 3.02, 3.03], "Al": [2.67, 2.7, 2.73, 2.73, 2.76, 2.76, 2.79, 2.81]}, "guest_Voronoi_volume_A3": 14.3, "largest_move_of_the_host_A": 0.26, "guest_Bader_charge_e": -0.28}}], "at_the_boundary": [{"form": "in place of Ru, 2.9 Å from the plane", "such_places_per_nm2": 7.49, "r²SCAN": {"site_without_the_guest": {"neighbours": "8 Al at a mean 2.68 Å and 6 Ru at a mean 2.94 Å", "Voronoi_volume_A3": 14.0}, "guest_off_that_site_A": 0.33, "guest_to_neighbours_A": {"Ru": [2.49, 2.49, 2.5], "Al": [2.64, 2.68, 2.68, 2.89, 2.89, 2.89, 3.04, 3.08]}, "guest_Voronoi_volume_A3": 14.8, "largest_move_of_the_host_A": 0.39, "guest_Bader_charge_e": 0.0, "segregation_energy_eV": -1.06}}, {"form": "in place of Ru, 1.3 Å from the plane", "such_places_per_nm2": 7.49, "r²SCAN": {"site_without_the_guest": {"neighbours": "7 Al at a mean 2.64 Å and 5 Ru at a mean 2.82 Å", "Voronoi_volume_A3": 13.8}, "guest_to_neighbours_A": {"Ru": [2.47, 2.52, 2.52, 2.67], "Al": [2.57, 2.74, 2.75, 2.89, 2.89, 2.92, 2.92]}, "guest_Voronoi_volume_A3": 14.6, "largest_move_of_the_host_A": 0.39, "guest_Bader_charge_e": 0.06, "segregation_energy_eV": -0.95}}, {"form": "in place of Ru, 2.2 Å from the plane (the tightest site)", "such_places_per_nm2": 7.49, "r²SCAN": {"site_without_the_guest": {"neighbours": "7 Al at a mean 2.52 Å and 6 Ru at a mean 3.03 Å", "Voronoi_volume_A3": 13.3}, "guest_to_neighbours_A": {"Ru": [2.41, 2.71, 2.72], "Al": [2.56, 2.6, 2.64, 2.64, 2.76, 2.82, 2.83]}, "guest_Voronoi_volume_A3": 14.4, "largest_move_of_the_host_A": 0.31, "guest_Bader_charge_e": -0.47, "segregation_energy_eV": 0.03}}, {"form": "in place of Ru, on the plane (the roomiest site)", "such_places_per_nm2": 3.75, "r²SCAN": {"site_without_the_guest": {"neighbours": "8 Al at a mean 2.62 Å and 6 Ru at a mean 3.06 Å", "Voronoi_volume_A3": 14.1}, "guest_to_neighbours_A": {"Ru": [2.61, 2.63, 3.14, 3.14, 3.15, 3.15], "Al": [2.62, 2.62, 2.78, 2.78, 2.8, 2.82, 2.85, 2.85]}, "guest_Voronoi_volume_A3": 15.1, "largest_move_of_the_host_A": 0.22, "guest_Bader_charge_e": -0.96, "segregation_energy_eV": 0.44}}], "lowest_form": {"segregation_energy_eV": {"r²SCAN": -1.06, "PBEsol": -1.04, "RPBE": -0.98}, "agreement": "The methods agree on the sign. In r²SCAN, PBEsol and RPBE the boundary binds the guest. They span 0.08 eV, or 8% of the largest."}, "cohesion": {"method": "The cell is parted at the weakest cut that was found for the clean boundary (others may be as weak) by 13 Å of vacuum, with a dipole correction, and relaxed. The change in the work of separation is the guest's energy on the faces less that in its lowest form at the boundary (Rice and Wang's measure), so a positive one strengthens it and a negative one embrittles it. This is ideal brittle parting, with no plasticity, and it matters only as far as the guest gathers there. r²SCAN relaxed 2 of the potential's forms on the faces.", "lab_check": "Too few measurements could be compared to pass or fail our changes to cohesion in conducting compounds. r²SCAN had the right sign for 0 of 2 guests that mechanical tests find to strengthen NiAl's boundaries, or for 2 of 2 with the guest left where the cut finds it. No other compound was checked.", "doubts": ["Some of these results are doubtful; see the notes after them."], "with_the_guest_in_its_lowest_form_on_or_just_under_either_face": {"form": "in place of Ru, 1.3 Å beneath the outermost plane of a face that ends in Al and Ru", "r²SCAN": {"site_without_the_guest": {"neighbours": "7 Al at a mean 2.65 Å and 6 Ru at a mean 2.95 Å", "Voronoi_volume_A3": 15.5}, "guest_to_neighbours_A": {"Ru": [2.37, 2.37, 2.8], "Al": [2.71, 2.71, 2.73, 2.79, 2.79, 2.87, 2.93]}, "guest_Voronoi_volume_A3": 15.2, "largest_move_of_the_host_A": 0.36, "guest_Bader_charge_e": 0.16, "change_in_work_function_eV": 0.0, "segregation_energy_eV": -1.35}, "change_in_work_of_separation_eV_per_guest": {"r²SCAN": -0.29, "PBEsol": -0.88, "RPBE": -0.7}, "at_this_coverage": {"r²SCAN": {"J_m2": -0.06, "percent_of_the_clean_work": -1.5}}, "agreement": "The methods agree on the sign. In r²SCAN, PBEsol and RPBE it lowers the work of separation of the boundary. They span 0.59 eV, or 67% of the largest."}, "with_the_guest_left_where_that_cut_finds_it": "the same form", "notes_on_the_results": {"doubts": ["In r²SCAN, PBEsol and RPBE, on the faces, the cell without the guest is magnetic, and the guest can change its moments.", "So its faces are metastable, and the value of a guest that disturbs them is unsure by up to about 0.4 eV."]}}, "structure": {"about": "The lowest form at the boundary, relaxed in r²SCAN, in Å, from the guest outwards. The boundary is normal to z.", "cell": [[6.328, 6.328, 0.0], [-6.328, 6.328, 0.0], [0.0, 0.0, 24.43]], "atoms": "W 0.00 0.00 0.00; Ru 2.00 0.69 1.32; Ru -2.00 0.69 1.32; Ru 0.00 -2.47 0.40; Al 0.00 2.41 1.07; Al 2.28 -1.41 -0.02; Al -2.28 -1.41 -0.02; Al 0.00 -1.98 -2.11; Al -2.17 1.59 -1.07; Al 2.17 1.59 -1.07; Al 0.00 0.80 -2.93; Al 0.00 -0.54 3.03; Ru 0.00 2.88 -1.49; Ru 2.10 -0.56 -2.43; Ru -2.10 -0.56 -2.43; Ru 2.10 -1.95 2.61; Ru -2.10 -1.95 2.61; Ru 2.08 3.63 0.46; Ru -2.08 3.63 0.46; Ru -2.09 -3.37 -1.53; Ru 2.09 -3.37 -1.53; Ru 4.24 0.16 -0.30; Ru -4.25 0.16 -0.30; Al 0.00 -3.45 2.60; Al 2.12 2.88 2.66; Al -2.12 2.88 2.66; Ru 2.14 0.75 3.89; Ru -2.14 0.75 3.90; Al 2.10 -4.01 0.95; Al -2.10 -4.01 0.95; Ru 2.11 2.25 -3.48; Ru -2.11 2.25 -3.48; Ru 0.00 -1.25 -4.51; Al 0.00 -4.73 -1.06; Al 0.00 2.32 4.32; Al 0.00 4.96 -0.03; Al 4.21 -0.55 2.65; Al -4.21 -0.55 2.67; Al 4.23 -1.95 -2.01; Al -4.23 -1.95 -2.01; Ru 0.00 4.40 2.65; Al 4.22 0.81 -2.92; Al -4.22 0.81 -2.92; Al 2.11 -2.63 -4.03; Al -2.11 -2.63 -4.03; Al 2.11 0.12 -4.93; Al -2.11 0.12 -4.93; Ru 0.00 -4.10 -3.50; Al 0.00 3.69 -4.00; Ru 0.00 -2.64 4.81; Ru 0.00 1.57 -5.42; Ru 0.00 0.17 5.66; Ru 0.00 -5.61 1.37; Al 2.09 -1.32 5.29; Al -2.09 -1.33 5.29; Al -2.10 -3.99 4.31; Al 2.10 -3.99 4.31; Ru 0.00 5.77 -2.45; Ru 4.22 -1.26 -4.49; Ru -4.22 -1.26 -4.49; Ru 2.12 3.71 4.83; Ru -2.12 3.71 4.84; Al 0.00 -3.39 -5.91; Ru 0.00 -5.60 3.91; Al 2.11 1.59 6.31; Al -2.11 1.59 6.32; Al 2.11 2.94 -5.90; Al -2.11 2.94 -5.90; Al 0.00 -0.44 -6.94; Ru 4.23 0.16 5.59; Ru -4.23 0.16 5.59; Ru 4.22 1.57 -5.42; Ru -4.22 1.57 -5.42; Ru -2.11 -1.95 -6.64; Ru 2.12 -1.95 -6.64; Al 0.00 4.98 5.30; Ru 0.00 2.97 6.81; Al 0.00 -1.92 7.28; Ru 2.11 0.84 -7.39; Ru -2.11 0.84 -7.39; Ru 2.11 -3.35 6.80; Ru -2.11 -3.35 6.80; Al 0.00 -4.73 6.33; Al 0.00 -6.22 -4.94; Ru 0.00 4.37 -6.64; Ru -2.11 -0.54 7.74; Ru 2.11 -0.54 7.74; Al -4.22 -0.45 -6.93; Al 4.22 -0.45 -6.93; Al 0.00 2.20 -7.91; Al 0.00 0.83 8.21; Al -4.22 -1.91 7.29; Al 4.22 -1.91 7.29; Ru 0.00 -2.52 -8.31; Al 2.11 -4.13 -7.91; Al -2.11 -4.13 -7.91; Ru 0.00 -5.49 -7.39; Al 4.22 0.83 8.19; Al -4.22 0.83 8.19; Ru 2.11 2.27 8.75; Ru -2.11 2.27 8.75; Ru 2.11 3.81 -8.31; Ru -2.11 3.81 -8.31; Ru 0.00 0.15 -9.58; Ru 0.00 -4.05 8.75; Ru 0.00 5.79 7.74; Ru 0.00 -1.24 9.76; Al 2.11 -1.25 -9.58; Al -2.11 -1.25 -9.58; Al 2.11 -2.61 9.30; Al -2.11 -2.61 9.30; Al 2.11 1.66 -9.58; Al -2.11 1.66 -9.58; Al 0.00 3.72 9.30; Al 2.11 0.13 10.21; Al -2.11 0.13 10.21; Ru 4.22 0.15 -9.58; Ru -4.22 0.15 -9.58; Al 0.00 -4.67 -9.58; Ru 4.22 -1.24 9.76; Ru -4.22 -1.24 9.76; Ru 0.00 1.58 10.69; Al 0.00 5.08 -9.58; Ru 0.00 -2.52 -10.84; Al 0.00 2.20 -11.25; Ru 4.22 1.58 10.69; Ru -4.22 1.58 10.69; Al 0.00 -3.38 11.17; Ru 2.11 3.81 -10.84; Ru -2.11 3.81 -10.84; Al 2.11 2.95 11.17; Al -2.11 2.95 11.17; Al 0.00 -6.19 10.21; Ru 2.11 0.84 -11.77; Ru -2.11 0.84 -11.77; Al 2.11 -4.13 -11.25; Al -2.11 -4.13 -11.25; Al 0.00 -0.44 12.20; Ru 2.11 -1.95 11.91; Ru -2.11 -1.95 11.91; Ru 0.00 4.38 11.92; Al 4.22 -0.44 12.20; Al -4.22 -0.44 12.20; Ru 0.00 -5.49 -11.77"}, "run_times": ["relaxations with the learned potential PET-MAD, which propose the guest's sites, 3 runs (128 to 144 atoms): 70 to 184 s each on 16 vCPUs (AMD EPYC, Intel Xeon).", "r²SCAN relaxation, 8 runs (128 to 144 atoms): 93 to 768 s each on 8 vCPUs (AMD EPYC, Intel Xeon, Intel Xeon 6975P-C).", "r²SCAN single point, with a search for lower electronic states, in the DFT code, 5 runs (128 to 144 atoms): 162 to 1,007 s each on 16 vCPUs (AMD EPYC, AMD EPYC 9755).", "r²SCAN single point, with a search for lower electronic states, in the DFT code, 3 runs (128 to 144 atoms): 36 to 94 s each on one H200.", "PBEsol stresses of the perfect crystal, for its lattice, in the DFT code (2 atoms): 5 s on 16 vCPUs (AMD EPYC).", "PBEsol single point, with a search for lower electronic states, in the DFT code, 2 runs (128 to 144 atoms): 22 to 26 s each on one H100.", "PBEsol single point, with a search for lower electronic states, in the DFT code, 2 runs (128 to 144 atoms): 17 to 43 s each on one H200.", "RPBE stresses of the perfect crystal, for its lattice, in the DFT code (2 atoms): 5 s on 16 vCPUs (AMD EPYC).", "RPBE single point, with a search for lower electronic states, in the DFT code, 2 runs (128 to 144 atoms): 24 to 45 s each on one H200.", "RPBE single point, with a search for lower electronic states, in the DFT code, 2 runs (128 to 144 atoms): 21 to 33 s each on one H100.", "PBEsol single point, with a search for lower electronic states, in the DFT code, 2 runs (144 atoms): 273 to 277 s each on 16 vCPUs (AMD EPYC, Intel Xeon).", "RPBE single point, with a search for lower electronic states, in the DFT code, 2 runs (144 atoms): 277 to 305 s each on 16 vCPUs (AMD EPYC, Intel Xeon 6975P-C).", "r²SCAN relaxation, 4 runs (144 atoms): 481 to 979 s each on 16 vCPUs (AMD EPYC, Intel Xeon 6975P-C).", "r²SCAN single point, with a search for lower electronic states, in the DFT code (144 atoms): 80 s on one H100."]}